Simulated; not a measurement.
{"formula": "Ba3Sr2Au4Zn2", "space_group": "P-3m1", "property": "one free layer's structure and bands, and the energy to peel it off the crystal", "method": {"name": "r²SCAN+rVV10", "program": "dft", "known_error": "In our tests its exfoliation energies lay within the wide scatter of measurements for three crystals and 35% under the one measurement for a fourth, and of gapless layers only graphene has been compared, whose work function it put 0.3 eV too low."}, "notes": ["The layer's values leave out spin–orbit coupling.", "The layer was relaxed with about 14 Å of vacuum between its images, keeping its symmetry, and wasn't tested for distortions or unstable vibrations. Its cell is converged to about 0.3% by its stress, with any steps made between relaxations in fixed cells.", "The space group and the ground state are the bulk crystal's, as are the sizes of the errors in the later notes, though their warnings about the method hold for the layer too."], "caution": "Some of these results are doubtful; see the notes after them.", "values": {"exfoliation_energy_meV_per_Å2": 40.2, "exfoliation_energy_meV_per_atom": 67, "layer_band_gap_eV": 0.0, "layer_states_at_fermi_level_per_eV_per_atom": 0.84, "layer_work_function_eV": 2.83, "layer_magnetic_order": "none", "layer_thickness_between_outermost_nuclei_Å": 16.07, "layer_strain_when_freed_percent": 0.0, "layer_spacing_in_the_crystal_Å": 19.63, "shortest_contact_between_layers_Å": 4.34}, "structure": {"free_layer": {"layer_group_in_its_standard_setting": "p-3m1", "cell": {"a": 4.589, "b": 4.589, "gamma": 120.0}, "columns": ["element", "x", "y", "height_Å"], "atoms": [["Ba", 0.0, 0.0, -4.488], ["Ba", 0.0, 0.0, 0.0], ["Ba", 0.0, 0.0, 4.488], ["Sr", 0.3333, 0.6667, -8.036], ["Sr", 0.6667, 0.3333, 8.036], ["Au", 0.6667, 0.3333, -6.436], ["Au", 0.3333, 0.6667, -2.229], ["Au", 0.6667, 0.3333, 2.229], ["Au", 0.3333, 0.6667, 6.436], ["Zn", 0.6667, 0.3333, -2.224], ["Zn", 0.3333, 0.6667, 2.224]], "relaxed_in": "r²SCAN+rVV10"}, "bulk_crystal": {"cell": {"a": 4.589, "c": 19.632}, "sites": [["Ba", "1a", 0, 0, 0], ["Ba", "2c", 0, 0, 0.2289], ["Sr", "2d", "1/3", "2/3", 0.4125], ["Au", "2d", "1/3", "2/3", 0.1154], ["Au", "2d", "1/3", "2/3", 0.6699], ["Zn", "2d", "1/3", "2/3", 0.8851]], "relaxed_in": "r²SCAN+rVV10", "starting_structure": "a calculated one from the Alexandria database"}}, "ground_state": {"method": "r²SCAN+rVV10", "program": "dft", "energy_above_hull_meV_per_atom": 61, "magnetic_order": "none"}, "notes_on_the_results": {"notes": ["Those differ slightly, which adds to the error of any difference between the runs, and can by itself fail a check.", "The shortest contact between the crystal's layers is Sr–Sr, which may be partly a chemical bond, unlike those in the van der Waals crystals of our tests."]}, "run_times": {"this_property": ["r²SCAN+rVV10 single point, 5 runs (11 atoms, 576 k-points): 13 to 38 s each on 16 vCPUs (AMD EPYC), summing to 1.9 min.", "r²SCAN+rVV10 single point, 4 runs (11 atoms, 144 k-points, cell with vacuum): from 14 s to 69 s (spin-polarised) on 16 vCPUs, summing to 2.5 min.", "r²SCAN+rVV10 relaxation in a fixed cell, 2 runs (11 atoms, 144 k-points, cell with vacuum, 4 steps): 41 to 57 s each on 16 vCPUs (AMD EPYC).", "r²SCAN+rVV10 single point with band energies (11 atoms, 144 k-points, bands at 60 k-points, cell with vacuum): 24 s on 16 vCPUs (AMD EPYC).", "Together these used 1.7 vCPU-hours."]}}